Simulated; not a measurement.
{"formula": "Li2UF5", "space_group": "Pmmn", "property": "magnetic ground state among collinear orders", "method": {"name": "r²SCAN+U (U = 1 eV on uranium)", "program": "dft", "known_error": "On oxides and halides of Ce and uranium we have tested it on only two measured magnets, which are too few to give its error."}, "notes": ["The moments are spins alone, and a site's is that within a sphere whose radius is about 0.4 of its atom's shortest bond.", "The values with spin–orbit coupling rest on a further run, with no atom moved and the spins started along c. All the others leave it out. A small change in an actinide's spin doesn't show that the coupling matters little.", "The moments on uranium are the spins alone, without the orbital moment, which opposes the spin and is usually as large or larger. The real moments on uranium, and their order, may be quite different, or they may vanish.", "In our tests on UO₂, CeO₂ and CeF₃, the gap in r²SCAN+U was about 1 to 3 eV too narrow (against the measured gaps in Chen and Kaltsoyannis, J. Phys. Chem. C 126, 11426, 2022; Lukens et al., Chemical Science, 2023; and Itoh et al., Journal of Luminescence, 2009).", "With spin–orbit coupling a gap in r²SCAN+U is usually too narrow, so it needn't be nearer the real one than the gap without."], "caution": "Some of these results are doubtful; see the notes after them.", "structure": {"origin_choice": 2, "cell": {"a": 3.738, "b": 11.297, "c": 4.808}, "sites": [["Li", "4e", 0.25, 0.5819, 0.0959], ["U", "2a", 0.25, 0.25, 0.3608], ["F", "2b", 0.25, 0.75, 0.9608], ["F", "4e", 0.25, 0.0854, 0.0453], ["F", "4e", 0.25, 0.6292, 0.467]], "relaxed_in": "r²SCAN+U (U = 1 eV on uranium)", "starting_structure": "a calculated one from the Alexandria database"}, "values": {"magnetic_order": "antiferromagnetic", "kind_of_order_is_decided_in_this_method": true, "net_moment_μB_per_formula_unit": 0.0, "site_moments_μB": {"U": [2.53, -2.53]}, "with_spin_orbit": {"sizes_of_spin_moments_μB": {"U": 2.42}}, "without_it_on_the_same_k_points": {"sizes_of_spin_moments_μB": {"U": 2.53}}, "list_of_orders": [{"order": "the ground state's order (spins opposed in all of the U–U pairs at 3.74 Å, all at 4.81 Å and 1/4 at 6.09 Å)", "energy_meV_per_magnetic_atom": -4.9}, {"order": "spins opposed in all of the U–U pairs at 3.74 Å, none at 4.81 Å and 3/4 at 6.09 Å", "energy_meV_per_magnetic_atom": -4.8}, {"order": "spins opposed in half of the U–U pairs at 3.74 Å, none at 4.81 Å and 5/8 at 6.09 Å", "energy_meV_per_magnetic_atom": -2.4}, {"order": "parallel spins", "energy_meV_per_magnetic_atom": 0}]}, "ground_state": {"method": "r²SCAN+U", "program": "dft", "energy_above_hull_meV_per_atom": 82}, "notes_on_the_results": {"notes": ["By their coarse meshes of k-points, the list's energies can be several meV off.", "Spins are opposed in all of the U–U pairs at 3.74 Å and in all at 4.81 Å.", "This is the lowest state found from ten collinear starts. The list's distances and energies, per U, are from rougher runs with fewer k-points, on the structure relaxed from parallel spins. With the full k-points, and relaxed only where that promised a gain, this state lies 4.9 meV per U below parallel spins. Relaxing this order promised next to no gain, so its structure is the one to which the parallel start relaxed. The list leaves out further states, from 0.0 up.", "The electrons with a U may settle in several states, and this is the lowest that a search found in this cell."]}}